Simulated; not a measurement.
{"formula": "MgCdTe2", "space_group": "I-42d", "property": "point defect", "of": {"defect": "In on Cd's site"}, "method": {"name": "DD-RSH-CAM supercell at one k-point, with the atoms held where r²SCAN+rVV10 left them after a search in PBEsol, and corrected for its size", "program": "VASP 6.6.1, with our DFT code for the band gap and the permittivities, and pydefect 0.10.1 for the correction", "known_error": "Seventeen donors' levels were 0.19 eV from measured ones on average, but the six deeper than 0.1 eV were 0.4 off and the worst 1.7."}, "notes": ["Charges from +1 to −1 were calculated, in a supercell of 48 atoms whose images lie 12.1 Å apart. There, at one mean-value k-point, away from Γ, VASP relaxed nine defect structures with PBEsol, and then, with r²SCAN+rVV10, the best at each charge that the defect held. A relaxation stops, often at its first step in the second functional, once it is predicted to gain under 4 meV more in the first or 8 meV in the second, and that gain is counted. One that runs out of steps may have up to 50 meV left. The size correction (after Kumagai and Oba) uses a static permittivity of 8.6 to 8.7 by axis.", "VASP then ran DD-RSH-CAM on four of the defect's structures and on the perfect cell, with the atoms held. Those are the states that were stable in r²SCAN or might become so, and the hybrid hasn't tested any other charge. The valence-band top is the perfect cell's highest level, moved by r²SCAN's step from its k-point to the true top, and the gap of 3.0 eV is DD-RSH-CAM's by our DFT code. These values leave out spin–orbit coupling, which narrows the ground state's gap by 0.26 eV. DD-RSH-CAM's share of exact exchange falls from 100% at short range to 17% at long range, which is the inverse of the crystal's electronic permittivity, and is half way between at 0.4 Å.", "The remaining notes are on the crystal's structure and ground state.", "The gap in r²SCAN+rVV10 is typically 20 to 30% too narrow, by our tests.", "With spin–orbit coupling a gap in r²SCAN+rVV10 is usually too narrow, so it needn't be nearer the real one than the gap without."], "caution": "Some of these results are doubtful; see the notes after them.", "values": {"host_band_gap_eV": 2.99, "stable_charges": [1, 0, -1], "transition_levels": [{"charges": "+1/0", "above_valence_band_eV": 2.39, "below_conduction_band_eV": 0.6}, {"charges": "0/-1", "above_valence_band_eV": 2.48, "below_conduction_band_eV": 0.5}]}, "structure": {"cell": {"a": 6.471, "c": 12.977}, "sites": [["Mg", "4a", 0, 0, 0], ["Cd", "4b", 0, 0, 0.5], ["Te", "8d", 0.2441, 0.25, 0.125]], "relaxed_in": "r²SCAN+rVV10", "starting_structure": "a calculated one from the Materials Project"}, "ground_state": {"method": "r²SCAN+rVV10", "program": "our DFT code", "energy_above_hull_meV_per_atom": 3, "magnetic_order": "none"}, "notes_on_the_results": {"notes": ["As the Fermi level rises through the gap, the defect's charge goes from +1 to 0, then −1. (+1/0) lies 2.39 eV above the valence-band top and 0.60 eV below the conduction-band bottom. (0/−1) lies 2.48 eV above the valence-band top and 0.50 eV below the conduction-band bottom.", "Counting from the valence-band top, the study from r²SCAN+rVV10's energies, in HSE06's gap of 2.5 eV, has (+1/0) at 1.74 eV; (0/−1) unsettled at 2.34 eV. That puts (+1/0) 0.71 eV below HSE06's conduction-band bottom. That study's energy at a charge of 0 isn't plain r²SCAN's, whose self-interaction tends to spread a carrier. The trapped electron's energy is taken from its orbital, as calculated in the same structure without that carrier. Not all of that study's levels are settled.", "At a charge of +1, it has 4 Te at 2.83 Å, where Cd had 4 Te at 2.83 Å. At a charge of 0, with one unpaired electron and 64% of the atoms' spin on one In and two Te, it has 4 Te at 2.98 Å, where Cd had 4 Te at 2.83 Å. At a charge of −1, it has 3 Te at 3.02 to 3.06 Å, 2 Mg at 3.17 to 3.23 Å and 1 Cd at 3.33 Å, where Cd had 4 Te at 2.83 Å (of which 1 Te is now 4.41 Å away), and lies 2.0 Å off the site.", "With self-interaction taken out, the study in r²SCAN traps an electron 0.71 eV from the conduction-band bottom, at a charge of 0. Methods can differ by half an eV or more on such a carrier, even on one structure.", "At a charge of −1 it has moved so far that it is really an interstitial beside a vacancy. Only the nearest neighbours are listed, so longer bonds may be left out.", "The charge 0 is stable by only 0.04 eV, which is within this method's error, so it may not be stable at all."]}, "run_times": {"this_property": ["Our DFT code, r²SCAN DFPT permittivity and Born charges with their ground state (8 atoms, 75 k-points, further k-points of its own for the field's response): 31 s on 16 vCPUs (AMD EPYC).", "Our DFT code, RPA@r²SCAN dielectric matrix at one q-point with its ground state (8 atoms, 4 k-points, 1,134 empty bands, 150 eV screening cutoff): 51 s on 16 vCPUs (AMD EPYC).", "Our DFT code, DD-RSH-CAM single point (8 atoms, 32 k-points): 48 s on 16 vCPUs (AMD EPYC).", "Our DFT code, r²SCAN single point, 2 runs (8 atoms): 8 s (32 k-points) and 11 s (147 k-points) on 4 vCPUs (AMD EPYC).", "Our DFT code, r²SCAN single point with band energies, 3 runs (8 atoms): from 6 s (32 k-points, bands at 3 k-points) to 11 s (32 k-points, bands at 39 k-points) on 4 vCPUs (AMD EPYC), summing to 27 s.", "Our DFT code, HSE06 single point (8 atoms, 32 k-points): 25 s on 16 vCPUs (AMD EPYC).", "Our DFT code, r²SCAN DFPT Γ-point phonons, permittivity and Born charges with their ground state (8 atoms, 75 k-points, further k-points of its own for the field's response): 50 s on 16 vCPUs (AMD EPYC).", "pydefect, finite-size charge corrections, 15 runs: 2 to 3 s each on 4 vCPUs, summing to 34 s.", "Its runs, timed or not, include those on the perfect crystal, and the semilocal search for the defect's structures."]}}